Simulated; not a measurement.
{"formula": "MgNi5Al6", "space_group": "Cmmm", "property": "Bader charges", "method": {"name": "r²SCAN, with Bader's analysis of the density", "program": "our DFT code", "known_error": "In our tests on over 100 crystals, our DFT code's and VASP's mean charges of an element differed by 0.01 e in the median, and by about 0.3 e at most, in perchlorates, where our DFT code's match a calculation with all the electrons."}, "notes": ["Sites are numbered by element in the order of the structure's list, and are given only where an element's atoms differ by 0.05 e or more.", "A Bader charge is not an oxidation state: in a salt it's usually smaller, and in an alloy it also counts how the atoms share the space.", "Our own script averages the atoms' charges, and gives any maximum of the density on a bond between two like atoms of a non-metal or metalloid to those atoms.", "Electrons between the atoms, as in an electride, count as an atom's unless the density has a maximum there."], "structure": {"cell": {"a": 4.105, "b": 12.344, "c": 5.933}, "sites": [["Mg", "2a", 0, 0, 0], ["Ni", "2d", 0, 0, 0.5], ["Ni", "4i", 0, 0.3373, 0], ["Ni", "4j", 0, 0.3347, 0.5], ["Al", "4l", 0, 0.5, 0.2725], ["Al", "8n", 0, 0.1744, 0.26]], "relaxed_in": "r²SCAN", "starting_structure": "a calculated one from the Alexandria database"}, "values": {"mean_charges_e": {"Mg": 1.56, "Ni": -2.07, "Al": 1.47}, "charges_of_unlike_sites_e": {"Ni1": -2.42, "Ni2": -2.05, "Ni3": -1.92, "Al1": 1.37, "Al2": 1.51}, "mean_basin_volumes_Å3": {"Mg": 5.0, "Ni": 19.5, "Al": 7.9}}, "ground_state": {"method": "r²SCAN", "program": "our DFT code", "energy_above_hull_meV_per_atom": 103, "magnetic_order": "none"}, "run_times": {"this_property": ["Our DFT code, r²SCAN single point with Bader charges (12 atoms, 576 k-points): 78 s on 4 vCPUs (Intel Xeon)."]}}